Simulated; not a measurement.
{"step": "H in the S vacancy → the vacancy + H on a nearby anion, in a cell of charge +1", "site": "a vacancy of S", "place": "1.5 Å into the monolayer MoS₂ from interface 1, monolayer MoS₂ under amorphous Al₂O₃", "stack": "amorphous Al₂O₃ on monolayer MoS₂", "series": ["the reactions of one S vacancy (at S24, a vacancy of S) in a stack of amorphous Al₂O₃ on monolayer MoS₂, by the reagent"], "model": "The clean cell has 210 atoms and is 12.7 × 11.0 Å in the plane. It repeats 6 Å of monolayer MoS₂ and 13 Å of amorphous Al₂O₃, with no vacuum. The periodic stack alternates unstrained monolayer MoS₂ with amorphous Al₂O₃, whose outermost O atoms are 11 Å apart, across van der Waals gaps. The oxide's faces have 2.9 hydroxyl groups per nm². The oxide was melted and quenched alone, between flat walls, on the learned potential NEP89, and then annealed on the learned potential PET-MAD, while a restraint kept the film from polarising along the normal. This one was chosen from 8 that r²SCAN+rVV10 relaxed, by their energies, gaps, built-in fields and odd coordinations. r²SCAN+rVV10 aged it by keeping whichever of 168 local disturbances lowered it, and relaxed its atoms and its period. It is one model of many possible local structures. The disorder of so small a cell leaves a built-in field of about 0.4 V/nm in the film, in HSE06, which shifts its levels with depth.", "method": "Plane-wave PAW DFT in our DFT code, with waves that fade out about a cutoff of 510 eV and end at 561, the one k-point (¼, ¼, ¼) and 0.01 eV of Gaussian smearing. A model of springs sketched routes for this step, with its possible partners and the sides from which they meet. A learned potential followed those, and proposed 4 routes. The meta-GGA r²SCAN took a single point at each one's top, and relaxed the ends of each, with all atoms free in a fixed lattice. It ran a climbing-image nudged elastic band of five inner images on 3 of them, and the one with about the lowest top is given, with a preference for the named bonds and for low ends. The screened hybrid HSE06 then relaxed that route's ends and band again. The values in the double range-separated hybrid HISS are single points on HSE06's structures. In this stack r²SCAN has rVV10 and HSE06 has D3(BJ), and the others have no dispersion. A charge's periodic images are removed by this study's own solution of Komsa and Pasquarello's model for layered dielectrics. A band edge is the bulk's in the same functional, lined up by the potential in its layer. In the model that corrects for periodic images, the sheet has its bulk crystal's permittivities over one layer's spacing, and a further 0.6 Å of vacuum, with smoothed edges, parts it from the insulator on each side. That width was fitted to the far atoms' potentials in 58 charged states of such stacks with glasses, and in five with h-BN. Every functional's start, top and end were solved with a search for lower electronic states. This is one step at one site of one model, and another mechanism can be lower. The energies have no vibrations, tunnelling or temperature.", "known_errors": "Against 10 measured activation energies of H₂'s reaction with dangling bonds and of the H's loss, with zero-point terms, HSE06 was 0.35 eV off on average (16% of their size). That missed our marks, but beat predicting no change between like cases. The others' mean misses were: HISS 0.36 eV (17%), r²SCAN 0.39 eV (18%). At the Si and Ge of a channel, its barriers counted from H₂ in the gas were on average 0.33 eV too low (21%), and its energies to free an H atom 0.48 eV too high (18%). Some of the measured barriers count from H₂ dissolved in the oxide, which could move that first error by 0.1 eV (6%) either way. Those are all in Si, SiGe, SiC or SiO₂, and no other material's, passivant's or step's energy was checked. In 162 cases drawn at random, a wider search from another seed found a top over 0.1 eV lower in r²SCAN for 11, by up to 1.05 eV (65% of its barrier). In 124 cases, VASP's r²SCAN barrier on the same structures differed by 0.01 eV on average (0.9%).", "notes": ["In HSE06 the program warned that an end may lie above its minimum, which would make the barrier from it too low.", "In HSE06 the path dips at least 0.05 eV under its end on that side of the top, so the barrier from that dip is higher."], "conventions": "The reaction energy is the end's less the start's. Each is this route's own local minimum, with the reactants or the products side by side, and their lowest form can lie well under it. Atoms keep their numbers in the clean stack, but for added ones and the site's own H, which follow those, and z runs across the layers. Each near atom is given in one periodic image, so a bond may cross the cell's edge. An IAO charge is an atom's charge in our DFT code's intrinsic atomic orbitals. This thin cell's gap is wider than the bulk's, so it can hold a carrier on atoms that it would leave in a thick layer.", "bonds_in_HSE06": {"broken": ["Mo23–H211", "Mo35–H211", "Mo38–H211", "Al52–O127"], "formed": ["O127–H211"]}, "barrier_eV": {"HSE06": 1.81, "HISS": 1.88, "r²SCAN": 1.75}, "reverse_barrier_eV": {"HSE06": 2.56, "HISS": 2.8, "r²SCAN": 2.43}, "reaction_energy_eV": {"HSE06": -0.76, "HISS": -0.92, "r²SCAN": -0.68}, "agreement_of_the_functionals": {"spread_of_the_barrier": "0.13 eV, or 7% of HSE06's barrier", "all_give_the_reaction_energy_one_sign": true}, "paths": {"HSE06": {"distance_along_it_angstrom": [0.0, 2.77, 5.26, 7.11, 9.04, 11.87, 13.1], "uncorrected_energy_eV": [0.0, 0.02, 1.8, 1.42, 0.36, -0.76, -0.71], "lengths_angstrom": {"Mo23–H211": [2.05, 2.05, 3.69, 4.31, 4.7, 4.74, 4.89], "S27–H211": [3.15, 3.13, 1.37, 1.35, 1.91, 2.91, 2.61], "Mo35–H211": [2.05, 2.06, 4.34, 5.43, 6.1, 6.57, 6.43], "Mo38–H211": [2.03, 2.03, 2.5, 3.38, 4.1, 4.91, 4.69], "Al52–O127": [1.94, 1.94, 1.95, 1.98, 2.2, 2.72, 2.58], "O127–H211": [5.12, 5.4, 3.53, 2.44, 1.11, 0.97, 0.96]}}, "r²SCAN": {"distance_along_it_angstrom": [0.0, 2.15, 4.34, 6.15, 7.7, 9.73, 10.8], "uncorrected_energy_eV": [0.0, 0.07, 1.74, 1.41, -0.21, -0.66, -0.64], "lengths_angstrom": {"Mo23–H211": [2.05, 2.04, 3.64, 4.25, 4.8, 4.83, 4.94], "S27–H211": [3.14, 2.93, 1.38, 1.38, 2.22, 2.73, 2.58], "Mo35–H211": [2.04, 2.27, 4.31, 5.48, 6.27, 6.53, 6.45], "Mo38–H211": [2.03, 1.95, 2.53, 3.47, 4.39, 4.82, 4.7], "Al52–O127": [1.95, 1.95, 1.96, 1.99, 2.35, 2.66, 2.56], "O127–H211": [5.21, 5.22, 3.47, 2.24, 0.99, 0.97, 0.97]}}}, "hydrogen's_vibrations_in_r²SCAN": {"moving_atoms_with_all_others_held": ["H211"], "harmonic_modes_per_cm": {"start": [799, 820, 1053], "top": ["503i", 530, 2303], "end": [493, 962, 3565]}, "zero_point_energy_to_add_eV": {"barrier": {"H": 0.01, "D": 0.007}, "reverse_barrier": {"H": -0.135, "D": -0.096}, "reaction_energy": {"H": 0.146, "D": 0.103}}}, "rates": {"about": "Estimates as (kT/h) exp(−barrier/kT), with any zero-point term above, and with no entropy or tunnelling. They are for atoms that already lie as at that end, so the supply of a reactant isn't in them. A barrier under 0.15 eV has none, nor has a path with no top between its ends, or an end that is held or that lies over a dip. The isotope ratio is from the harmonic partition functions of the modes above. An error of 0.1 eV is a factor of 18 at 125 °C, and of 6 at 400 °C.", "forward at 125 °C": {"log10_per_second": {"HSE06": -10.1, "HISS": -11.0, "r²SCAN": -9.4}, "spread_in_decades": 1.6, "rate_over_that_with_D_for_every_moving_H": 1.0}, "forward at 400 °C": {"log10_per_second": {"HSE06": -0.5, "HISS": -1.0, "r²SCAN": 0.0}, "spread_in_decades": 1.0, "rate_over_that_with_D_for_every_moving_H": 1.2}, "reverse at 125 °C": {"log10_per_second": {"HSE06": -17.8, "HISS": -20.8, "r²SCAN": -16.1}, "spread_in_decades": 4.7, "rate_over_that_with_D_for_every_moving_H": 3.4}, "reverse at 400 °C": {"log10_per_second": {"HSE06": -5.0, "HISS": -6.8, "r²SCAN": -4.0}, "spread_in_decades": 2.8, "rate_over_that_with_D_for_every_moving_H": 2.2}}, "electrons_in_HSE06": {"gap of monolayer MoS₂, eV": 2.12, "start": {"iao_charges": {"H211": -0.24, "Mo38": 0.45, "Mo35": 0.46, "Mo23": 0.46, "S27": -0.18}, "localised orbitals over the valence edge of monolayer MoS₂": [{"eV": 1.02, "spin": "both", "filling": 0.0, "largest_shares": {"Mo35": 0.25, "Mo38": 0.17, "Mo23": 0.1, "H211": 0.08}}]}, "top": {"iao_charges": {"H211": 0.16, "Mo38": 0.35, "Mo35": 0.4, "Mo23": 0.38, "S27": -0.07}, "localised orbitals over the valence edge of monolayer MoS₂": [{"eV": 1.22, "spin": "both", "filling": 0.0, "largest_shares": {"Mo35": 0.27, "Mo38": 0.15, "Mo23": 0.07, "Mo6": 0.04}}]}, "end": {"iao_charges": {"H211": 0.4, "Mo38": 0.37, "Mo35": 0.39, "Mo23": 0.38, "S27": -0.25}, "localised orbitals over the valence edge of monolayer MoS₂": [{"eV": -0.16, "spin": "both", "filling": 1.0, "largest_shares": {"Mo23": 0.11, "Mo35": 0.1, "Mo38": 0.1, "Mo41": 0.04}}, {"eV": 1.77, "spin": "both", "filling": 0.0, "largest_shares": {"Mo35": 0.26, "Mo38": 0.17, "Mo23": 0.14}}]}}, "ends_in_HSE06": {"start": [{"atom": "H211", "bonds_angstrom": {"Mo38": 2.034, "Mo35": 2.045, "Mo23": 2.053}, "bond_angles_degrees": [98.6, 98.6, 98.9]}, {"atom": "Mo38", "bonds_angstrom": {"H211": 2.034, "S27": 2.367, "S40": 2.374, "S28": 2.377, "S25": 2.379, "S39": 2.382}}, {"atom": "Mo35", "bonds_angstrom": {"H211": 2.045, "S22": 2.375, "S37": 2.377, "S25": 2.38, "S21": 2.384, "S36": 2.384}}, {"atom": "Mo23", "bonds_angstrom": {"H211": 2.053, "S11": 2.363, "S25": 2.38, "S13": 2.381, "S10": 2.382, "S14": 2.382}}, {"atom": "S27", "bonds_angstrom": {"Mo26": 2.363, "Mo38": 2.367, "Mo6": 2.401}, "bond_angles_degrees": [83.9, 83.9, 84.8]}], "end": [{"atom": "H211", "bonds_angstrom": {"O127": 0.964}}, {"atom": "Mo38", "bonds_angstrom": {"S25": 2.353, "S28": 2.371, "S27": 2.373, "S40": 2.374, "S39": 2.384}}, {"atom": "Mo35", "bonds_angstrom": {"S25": 2.356, "S22": 2.374, "S37": 2.375, "S21": 2.383, "S36": 2.384}}, {"atom": "Mo23", "bonds_angstrom": {"S25": 2.355, "S11": 2.361, "S13": 2.381, "S14": 2.381, "S10": 2.382}}, {"atom": "S27", "bonds_angstrom": {"Mo26": 2.367, "Mo38": 2.373, "Mo6": 2.421}, "bond_angles_degrees": [83.3, 83.7, 84.6]}]}, "near_atoms_in_HSE06_angstrom": {"start": {"H211": [0.47, -1.6, -1.38], "S27": [-1.1, 1.08, -0.84], "Mo38": [0.48, 0.18, -2.36], "S39": [2.02, 1.1, -0.8], "H206": [-1.35, 1.88, 1.19], "S13": [-2.65, -1.6, -0.81], "O167": [-0.47, -1.12, 2.88], "O193": [-0.93, 2.19, 2.0], "Al52": [-0.68, 0.68, 3.05], "Mo26": [-2.69, 0.21, -2.36], "O127": [-2.45, 0.21, 2.43], "Mo6": [-1.11, 2.97, -2.32], "Mo23": [-1.09, -2.5, -2.36], "S7": [0.47, 3.91, -0.79], "S28": [-1.08, 1.14, -3.88], "Al88": [-2.43, -1.54, 2.88], "S15": [-4.27, 1.11, -0.79], "Mo17": [2.04, 2.97, -2.31], "Mo35": [2.02, -2.51, -2.36], "S2": [-2.7, 3.88, -0.76], "S25": [0.47, -1.62, -3.93], "S36": [3.58, -1.61, -0.8], "Mo45": [3.61, 0.21, -2.34], "S40": [2.03, 1.14, -3.88], "S10": [-1.08, -4.28, -0.78], "Al63": [-3.89, 1.18, 2.8], "S21": [2.02, -4.3, -0.79], "O168": [-3.53, 2.94, 2.41]}, "top, those over 0.1 Å from the start": {"H211": [0.0, 0.0, 0.0], "S27": [-0.81, 0.81, -0.76], "Mo38": [0.83, -0.11, -2.36], "S39": [2.38, 0.82, -0.8], "H206": [-1.65, 1.91, 1.27], "S13": [-2.29, -1.89, -0.78], "O167": [-0.57, -1.03, 2.84], "O193": [-1.07, 2.24, 1.96], "Al52": [-0.78, 0.77, 3.05], "Mo26": [-2.35, -0.09, -2.31], "O127": [-2.56, 0.28, 2.42], "Mo6": [-0.72, 2.74, -2.26], "Mo23": [-0.72, -2.74, -2.37], "S7": [0.86, 3.68, -0.76], "S28": [-0.75, 0.89, -3.82], "Al88": [-2.54, -1.47, 2.87], "S15": [-3.95, 0.84, -0.76], "Mo17": [2.4, 2.71, -2.31], "Mo35": [2.37, -2.76, -2.36], "S2": [-2.34, 3.65, -0.74], "S25": [0.83, -1.87, -3.91], "S36": [3.92, -1.86, -0.8], "Mo45": [3.97, -0.05, -2.34], "S40": [2.37, 0.87, -3.87], "S10": [-0.7, -4.51, -0.78], "Al63": [-4.01, 1.26, 2.79], "S21": [2.38, -4.54, -0.79], "O168": [-3.64, 3.02, 2.39]}, "end, those over 0.1 Å from the start": {"H211": [-2.4, 0.37, 1.33], "H206": [-0.34, 2.28, 1.29], "O193": [-0.91, 2.07, 2.03], "Al52": [-0.34, 0.74, 3.15], "O127": [-2.68, 0.17, 2.23], "Al63": [-4.07, 1.26, 2.81]}}, "other_routes_in_r²SCAN": ["Its top lies 0.11 eV under the given one's, and in it O121–H204 also forms.", "Its end relaxed to quite another structure.", "Its top lies 0.01 eV under the given one's."], "run_times": ["r²SCAN relaxation in our DFT code (210 atoms): 71 s on 16 vCPUs (AMD EPYC).", "r²SCAN single point with a search for lower states in our DFT code, 4 runs (210 atoms): 210 to 457 s each on 16 vCPUs (AMD EPYC, Intel Xeon).", "sketches of the reaction's routes from a model of springs: 3 s on 2 vCPUs (AMD EPYC).", "searches for saddles and their ends with a learned potential, and not DFT (210 atoms): 25 s on one shared H100.", "r²SCAN single point in our DFT code, 4 runs (210 atoms): 25 to 64 s each on 16 vCPUs (AMD EPYC, Intel Xeon).", "r²SCAN relaxation of a reaction's end in our DFT code, 8 runs (210 atoms): 83 to 202 s each on 16 vCPUs (AMD EPYC, Intel Xeon).", "r²SCAN elastic band in our DFT code, 3 runs (210 atoms): 889 to 1,394 s each on 16 vCPUs (Intel Xeon).", "HSE06 relaxation in our DFT code (210 atoms): 489 s on 16 vCPUs (AMD EPYC).", "HSE06 single point with a search for lower states in our DFT code, 4 runs (210 atoms): 33 to 40 s each on one H200.", "HSE06 relaxation of a reaction's end in our DFT code, 2 runs (210 atoms): 15 to 30 s each on one H200.", "HSE06 elastic band in our DFT code (210 atoms): 88 s on one H200.", "HISS single point with a search for lower states in our DFT code, 4 runs (210 atoms): 61 to 100 s each on one H200.", "r²SCAN displacements of hydrogen in our DFT code, 3 runs (210 atoms): 107 to 161 s each on 16 vCPUs (AMD EPYC, Intel Xeon)."]}